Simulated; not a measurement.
{"series": "Loss of SMe from MH3(SMe) as a radical, in the gas", "what_changes": "the central atom, M", "about": "These values are gathered from the members' own records, and the series may have further members that aren't given here. A pair of members is compared in the methods that have both. The methods disagree on it if two put it in opposite orders, each by more than any stated margin, and it's otherwise too close to tell if one is within that margin. Signs are counted likewise. A percentage is null where the mean size is within the margin. Agreement between methods doesn't show that they're right.", "quantities": [{"quantity": "the reaction's enthalpy at 298 K, in kJ/mol", "methods_and_checks": ["Single points, in Gaussian bases, on PBE0-D3(BJ) structures, with shared vibrational and spin–orbit terms. CCSD(T) is in a triple-zeta basis, with MP2's correction to quadruple zeta. A member may never have been made. The check that follows covers only the members that are marked as within it. On 36 measured main-group bond enthalpies (nearly all to H, halogens or alkyls, and none of them to Ga or In), ωB97M-V is off by a mean of 10 kJ/mol (3.1%), and passes the marks that were set beforehand."], "members": [{"member": "SiH3(SMe)", "ωB97M-V": 353.1, "PBE0-D3(BJ)": 339.5, "r²SCAN-D4": 330.7, "ωB97M(2)": 352.3, "CCSD(T)": 345.7}, {"member": "GeH3(SMe)", "ωB97M-V": 303.0, "PBE0-D3(BJ)": 301.3, "r²SCAN-D4": 293.1, "ωB97M(2)": 310.0, "CCSD(T)": 306.1}, {"member": "SnH3(SMe)", "ωB97M-V": 281.3, "PBE0-D3(BJ)": 277.9, "r²SCAN-D4": 269.6, "ωB97M(2)": 285.9, "CCSD(T)": 282.4}], "agreement": {"margin": 4.0, "all methods": {"on_each_member's_sign": {"agree": 3, "disagree": 0}, "on_each_pair's_order": {"agree": 3, "disagree": 0}}, "PBE0-D3(BJ) against ωB97M-V": {"on_each_member's_sign": {"agree": 3, "disagree": 0}, "on_each_pair's_order": {"agree": 3, "disagree": 0}, "mean_difference": -6.23, "mean_absolute_difference_as_percent_of_the_mean_size": 2.0, "mean_absolute_difference_in_changes_between_members_as_percent_of_their_mean_size": 16.6}, "r²SCAN-D4 against ωB97M-V": {"on_each_member's_sign": {"agree": 3, "disagree": 0}, "on_each_pair's_order": {"agree": 3, "disagree": 0}, "mean_difference": -14.7, "mean_absolute_difference_as_percent_of_the_mean_size": 4.7, "mean_absolute_difference_in_changes_between_members_as_percent_of_their_mean_size": 17.4}, "ωB97M(2) against ωB97M-V": {"on_each_member's_sign": {"agree": 3, "disagree": 0}, "on_each_pair's_order": {"agree": 3, "disagree": 0}, "mean_difference": 3.6, "mean_absolute_difference_as_percent_of_the_mean_size": 1.3, "mean_absolute_difference_in_changes_between_members_as_percent_of_their_mean_size": 10.9}, "CCSD(T) against ωB97M-V": {"on_each_member's_sign": {"agree": 3, "disagree": 0}, "on_each_pair's_order": {"agree": 3, "disagree": 0}, "mean_difference": -1.07, "mean_absolute_difference_as_percent_of_the_mean_size": 1.2, "mean_absolute_difference_in_changes_between_members_as_percent_of_their_mean_size": 14.6}}}, {"quantity": "the length of the bond that breaks, in Å", "methods_and_checks": ["Relaxed in PBE0-D3(BJ), in the DFT code. On 33 measured gas-phase bond lengths, PBE0-D3(BJ) is off by a mean of 0.009 Å (0.5%), and passes the marks that were set beforehand."], "members": [{"member": "SiH3(SMe)", "PBE0-D3(BJ)": 2.125}, {"member": "GeH3(SMe)", "PBE0-D3(BJ)": 2.209}, {"member": "SnH3(SMe)", "PBE0-D3(BJ)": 2.396}]}]}